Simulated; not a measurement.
{"formula": "Rb2AgCaF6", "space_group": "P4/mmm", "property": "band gap", "method": {"name": "HSE06, without phonons or spin–orbit coupling", "program": "dft", "known_error": "In our tests HSE06 left no gap in two magnets that are measured to have one of about 1 eV or more."}, "notes": ["The calculation keeps the crystal's symmetry, so it could miss a gap that needs orbitals or charges to order, or atoms to pair.", "The remaining notes are on the crystal's structure and ground state.", "Without a U, r²SCAN can turn an insulating oxide or halide with moments into a metal.", "r²SCAN can give a metal moments that are too large, or that the real one lacks, and can choose the wrong order."], "caution": "The crystal's structure or ground state is in some doubt; see the notes after the results.", "structure": {"cell": {"a": 4.428, "c": 8.747}, "sites": [["Rb", "2g", 0, 0, 0.2388], ["Ag", "1c", 0.5, 0.5, 0], ["Ca", "1d", 0.5, 0.5, 0.5], ["F", "2e", 0, 0.5, 0.5], ["F", "2f", 0, 0.5, 0], ["F", "2h", 0.5, 0.5, 0.245]], "relaxed_in": "r²SCAN", "starting_structure": "a calculated one from the Alexandria database"}, "values": {"band_gap_eV": 0.0, "sizes_of_the_largest_moments_within_atomic_spheres_μB": {"Ag": 0.62}}, "ground_state": {"method": "r²SCAN", "program": "dft", "energy_above_hull_meV_per_atom": 16, "band_gap_eV": 0.0, "magnetic_order": "antiferromagnetic", "kind_of_order_is_decided_in_this_method": false}, "notes_on_the_results": {"notes": ["The remaining notes are on the crystal's structure and ground state.", "The magnetic order is undecided, since the lowest states are too close to rank with confidence."]}, "run_times": {"this_property": ["HSE06 single point with band energies (20 atoms, 50 k-points, bands at 4 k-points, spin-polarised): 32 s on 16 vCPUs (Intel Xeon).", "HSE06 single point with band energies (20 atoms, 50 k-points, bands at 4 k-points, spin-polarised): 99 s on 32 vCPUs (Intel Xeon).", "PBEsol+U single point, 2 runs (20 atoms, 16 k-points, spin-polarised): 14 to 16 s each on 4 vCPUs (Intel Xeon).", "PBEsol+U search for the lowest filling of the orbitals (20 atoms, 16 k-points, spin-polarised, light settings): 3.0 min on 4 vCPUs (Intel Xeon).", "Together these used 76 vCPU-minutes."]}}